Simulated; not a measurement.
{"formula": "Sc3IrGa3", "space_group": "C2/m", "property": "orbital make-up of the electronic states", "method": {"name": "r²SCAN, with Löwdin's projections of the states", "program": "our DFT code", "known_error": "In our tests on 61 crystals, our DFT code and VASP agreed within 0.05 eV on a centre and 1 point on a share nine times in ten, but another choice of orbitals often changes a share by 10 to 60% of itself, and typically moves a centre by 0.1 eV, or by 0.3 for an early metal's d and 0.7 for a metal's p."}, "notes": ["Our DFT code projects the states on free atoms' orbitals, made orthogonal by Löwdin's method, and our own script averages over energy, so counts and shares are approximate.", "A shell's centre is the mean energy of the middle 80% of its filled states, over all its element's atoms, and its marks are the means around their 10% and 90% points. Its count includes its share of the bonds, so a formally empty shell has one too.", "Energies are from the Fermi level, and states are counted down to −12 eV, or −17 for Sc 3d, Ga 4s and Ga 4p. A shell may have gaps between its marks, so its centre is a mean and needn't be a level. Weight in a distant band can pull a mark far out, and the centre too.", "Densities of states are of both spins, and are converged to about 5%, except beside narrow peaks and in dips. Those at the Fermi level are averaged over about 0.1 eV, so beside a steep edge they take in its tail.", "The rest of the states lies in shells that aren't named, such as most elements' outer s, or in no orbital, as between the atoms. Most metals' empty p shells aren't projected on, so their neighbours' counts and shares take in part of that weight.", "The d shell of Sc is wide enough to take in part of the neighbours' states, so its weight in the filled states and at the Fermi level can be too high.", "These states are calculated without spin–orbit coupling, which would split Ir 5d."], "values": {"filled_shells": {"Sc 3d": {"electrons_per_atom": 1.7, "centre_eV": -1.71, "lower_mark_eV": -5.3, "upper_mark_eV": -0.2}, "Ir 5d": {"electrons_per_atom": 8.1, "centre_eV": -2.79, "lower_mark_eV": -4.4, "upper_mark_eV": -1.3}, "Ga 4s": {"electrons_per_atom": 1.2, "centre_eV": -6.59, "lower_mark_eV": -8.7, "upper_mark_eV": -2.5}, "Ga 4p": {"electrons_per_atom": 2.5, "centre_eV": -2.46, "lower_mark_eV": -6.1, "upper_mark_eV": -0.5}}, "states_at_the_fermi_level_per_eV_per_atom": 0.52, "mean_states_per_eV_per_atom_in_ranges_from_the_fermi_level": {"−1.5 to 0 eV": 0.69, "−0.3 to 0 eV": 0.65, "0 to 0.3 eV": 0.53, "0 to 1.5 eV": 0.61}, "shares_at_the_fermi_level_percent": {"Sc 3d": 52, "Ga 4p": 30, "Ir 5d": 11, "Ga 4s": 2, "the rest": 6}, "states_at_the_fermi_level_per_eV_per_atom_of_its_element": {"Sc 3d": 0.63, "Ir 5d": 0.41, "Ga 4s": 0.019, "Ga 4p": 0.37}}, "structure": {"cell": {"a": 10.139, "b": 4.003, "c": 13.669, "beta": 108.01}, "sites": [["Sc", "4i", 0.0243, 0, 0.3784], ["Sc", "4i", 0.1073, 0, 0.9243], ["Sc", "4i", 0.2328, 0, 0.2356], ["Ir", "4i", 0.2619, 0, 0.6207], ["Ga", "4i", 0.3623, 0, 0.4659], ["Ga", "4i", 0.389, 0, 0.9257], ["Ga", "4i", 0.4833, 0, 0.7744]], "relaxed_in": "r²SCAN", "starting_structure": "a calculated one from the Alexandria database"}, "ground_state": {"method": "r²SCAN", "program": "our DFT code", "energy_above_hull_meV_per_atom": 42, "magnetic_order": "none"}, "notes_on_the_results": {"notes": ["Within 1.5 eV of the Fermi level the density of states, per eV and atom and averaged over about 0.1 eV, is highest (0.81) at −0.85 eV. Within 1.5 eV of the Fermi level it is lowest (0.50) at +0.10 eV."]}, "run_times": {"this_property": ["Our DFT code, r²SCAN single point with density of states (14 atoms, 10×10×10 k-mesh, 18×18×18 k-mesh for the density of states): 2.6 min on 16 vCPUs (AMD EPYC)."]}}